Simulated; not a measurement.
{"property": "XPS core-level shifts at a defect", "host": "zinc-blende GaSb", "formula": "GaSb", "space_group": "F-43m", "defect": "Be on a site of Ga next to a vacancy of Sb", "symbol": "Be_Ga–v_Sb(+2)", "charge": 2, "series": ["Core-level shifts of Be in zinc-blende GaSb", "Core-level shifts of the host's atoms around a guest on a site of Ga next to a vacancy of Sb in zinc-blende GaSb"], "method": "Every value is calculated by DFT, and not measured, in the plane-wave PAW program VASP 6.6.1. The cell has 216 sites, on a lattice from r²SCAN in our DFT code, with one mean-value k-point, a cutoff of 410 eV, a finer grid for the density than usual and the PAW files Be_GW, Ga_GW and Sb_d_GW. The Ga that gets a hole has Ga_d_GW instead, whose d shell is in the valence, both with the hole and without, but not in the relaxation or the table of atoms. The start is the lowest state of this charge in an earlier search of many sites, shapes and spins, in r²SCAN and HSE06. Its relaxation is in the meta-GGA r²SCAN, as a closed shell. That state's bonds, charges and core levels are used to choose at most three atoms, within 5.5 Å of the defect. On that structure, r²SCAN, the screened hybrid HSE06 and the GGA PBEsol give each one's binding energy as the difference of two total energies (ΔSCF), without and with a whole core hole. Its electron leaves the cell, the valence electrons relax, and the atoms and the other core electrons are held. The hole has no spin, and there is no spin–orbit coupling. Such an energy holds a constant of the PAW file, so only its shift is given, from a reference in the same supercell. Our own code aligns each cell with the perfect one by its far atoms' core levels, and takes out the potential of a charged defect's images, as Kumagai and Oba's point charges (Phys. Rev. B 89, 195205) in the crystal's calculated static permittivity. Bader charges are from critic2, with the smooth valence density summed in the whole density's basins, so they can differ from all-electron ones. The warm-ups start from neutral atoms' density, which in a charged cell draws a harmless warning from VASP's mixer (BRMIX).", "definitions": "A positive shift is to a higher binding energy. It's that between two peaks of one sample, with one Fermi level, in the limit of few defects. A defect that moves the Fermi level also moves all the peaks together, which isn't counted. A charged defect's own potential is counted, with no screening by free carriers or by a nearby defect of the other sign. The initial-state part is from the Kohn–Sham core level in the ground state, and the screening part is the rest, which is negative where the electrons screen the hole better than at the reference. The final state is the one that an SCF with a closed shell reached, and there are no satellites, widths or intensities. Few atoms lie beside a dilute defect, so a shift doesn't show that its peak could be seen. A small v is a vacancy.", "lab_check": "This method missed its lab check, whose mark was a mean miss of 25%. On 36 shifts of a host's atom with one or two known bonds changed, r²SCAN's mean miss was 0.63 eV, or 56% of the measured shifts' mean size (59% in HSE06 and 52% in PBEsol). Of the 34 that were measured at 0.3 eV or more, it gave 33 the right sign and 1 almost no shift, but it gave the smaller shift of Si–H in silicon the wrong sign. All are lines of O, C, Si, Ge or As, so no metal's line was checked, and none was measured at a lone defect in a bulk crystal. They are of the same bond at a surface, at an interface or in a film, where its strain, screening and charge differ. Our shift was too large in 13 of the 14 where our defect was charged (mostly O–H), and too small in 15 of the 22 where it was neutral. On 6 shifts between two forms of a guest, mostly in heavily doped or implanted samples, r²SCAN's mean miss was 2.55 eV (89%), with every sign right. Most of that miss is from two shifts in SiO₂ between forms of opposite charge, which it made about 2.5 times too large.", "known_error": "In our tests in r²SCAN, a cell about twice as large moved 35 shifts at 16 charged defects by a mean 0.02 eV (1.5% of their mean size) and at most 0.08, and 12 shifts at 6 neutral ones by a mean 0.04 eV (6%) and at most 0.15, at a deep defect in silicon. A cutoff of 600 eV with harder PAW files for the light elements moved 20 shifts by a mean 0.01 eV (0.7%). Like atoms' core levels in the perfect cells differ by up to 0.04 eV, and mostly by under 0.01, so a shift of under 0.1 eV means little. Searching 61 defects again, with three times the random moves, found a lower state at 7 of their 183 stable charges (4%).", "notes": ["With one k-point, atoms that should be alike beside a deep defect in silicon can differ in their places and shifts, and the most shifted of them is the one given. This host's narrow gap probably gives it the same error.", "For Be 1s, r²SCAN's initial-state shifts are rough, and so are its screening parts. The whole shifts aren't affected."], "lines": [{"line": "Be 1s", "atom": "Be1", "which": "the defect's own Be", "neighbours_in_r²SCAN": "3 Sb at 2.41 Å", "Bader_charge_in_r²SCAN_e": 1.45, "against": "the line of Be_Ga(-1) in the same crystal", "note": "With the hole the lowest empty level lies only 0.13 eV in PBEsol above the highest filled one, at this k-point. So some charge may have fallen towards that hole, or another final state may lie close by, and this shift is less sure.", "shift_eV": {"r²SCAN": 1.05, "HSE06": 1.1, "PBEsol": 0.97}, "agreement_between_methods": "The three methods agree on the sign. They span 0.13 eV, or 13% of their mean size.", "alignment_and_images_included_in_r²SCAN_eV": 0.37, "reference_sites_in_r²SCAN": [{"neighbours": "4 Sb at 2.48 to 2.49 Å", "Bader_charge_e": 1.43}]}, {"line": "Sb 3d", "atom": "Sb2", "which": "the Sb whose bonds the defect changes most, or one of several such, which is on or near a site of its own, 2.4 Å from the nearest part of the defect", "neighbours_in_r²SCAN": "1 Be at 2.41 Å and 3 Ga at 2.65 to 2.67 Å", "Bader_charge_in_r²SCAN_e": -0.72, "against": "the line of Sb in the perfect crystal", "shift_eV": {"r²SCAN": 0.2, "HSE06": 0.21, "PBEsol": 0.2}, "agreement_between_methods": "The three methods agree on the sign. They span 0.01 eV, or 5% of their mean size.", "parts_in_r²SCAN_eV": {"initial_state": 0.14, "screening": 0.06}, "alignment_and_images_included_in_r²SCAN_eV": 0.2, "reference_sites_in_r²SCAN": [{"neighbours": "4 Ga at 2.65 to 2.66 Å", "Bader_charge_e": -0.31}]}, {"line": "Ga 2p", "atom": "Ga6", "which": "the Ga whose bonds the defect changes most, or one of several such, which is on or near a site of its own, 3.2 Å from the nearest part of the defect", "neighbours_in_r²SCAN": "3 Sb at 2.60 to 2.61 Å", "Bader_charge_in_r²SCAN_e": 0.31, "against": "the line of Ga in the perfect crystal", "note": "With the hole the lowest empty level lies only 0.15 eV in r²SCAN above the highest filled one, at this k-point, and the far atoms feel only part of the charge that they do of a hole in the perfect crystal (70% in r²SCAN). So some charge may have fallen towards that hole, or another final state may lie close by, and this shift is less sure.", "shift_eV": {"r²SCAN": 0.68, "HSE06": 0.84}, "no_value": {"PBEsol": "With the core hole, the far atoms feel about half of the usual charge or less, by a rough test of ours. So unless a filled defect level is only polarised, the valence band may have given the defect much of an electron, leaving a hole spread over the cell, whose energy this cell can't give."}, "agreement_between_methods": "The two methods agree on the sign. They span 0.16 eV, or 21% of their mean size.", "parts_in_r²SCAN_eV": {"initial_state": 0.86, "screening": -0.18}, "alignment_and_images_included_in_r²SCAN_eV": 0.2, "reference_sites_in_r²SCAN": [{"neighbours": "4 Sb at 2.65 Å", "Bader_charge_e": 0.31}]}], "structure_in_r²SCAN": {"shape": "One Be lies 0.58 Å from a 4-fold site of Ga, with 3 Sb at 2.41 Å. A 4-fold site of Sb is empty, 3.24 Å from the Be.", "largest_force_eV_per_Å": 0.03, "triplet_above_the_closed_shell_at_this_structure_and_k_point_eV": 0.62, "nearest_and_most_shifted_atoms": {"columns": "atom, x, y and z (Å from the defect's middle), Bader charge (e), and initial-state shift (eV; Be 1s, Ga 2p and Sb 3d) from its own site in the perfect crystal, or for one of the defect's own atoms from its reference. The initial-state shifts of Ga are rough here, with the d shell frozen, which has moved them by up to 0.6 eV, or more than their size", "rows": ["Be1 0.936 -0.935 0.935 +1.45 +0.90", "Sb2 2.073 0.855 2.072 -0.72 +0.14", "Sb3 2.073 -2.073 -0.855 -0.72 +0.14", "Sb4 -0.854 -2.073 2.073 -0.72 +0.14", "Ga5 -2.790 -0.929 -2.790 +0.31 +0.95", "Ga6 -2.791 2.791 0.930 +0.31 +0.95", "Ga7 0.930 2.791 -2.790 +0.31 +0.95", "Ga8 3.659 -0.593 3.659 +0.32 +0.22", "Ga9 3.659 -3.659 0.594 +0.32 +0.22", "Ga10 0.594 -3.659 3.659 +0.32 +0.22", "Ga11 0.637 -3.678 -2.395 +0.33 +0.33", "Ga12 -2.394 -0.636 3.677 +0.33 +0.33", "Ga13 3.678 2.395 0.636 +0.33 +0.33", "Ga14 3.678 -0.636 -2.395 +0.33 +0.33", "Ga15 0.636 2.395 3.678 +0.33 +0.33", "Ga16 -2.395 -3.678 0.636 +0.33 +0.33", "Sb17 -4.026 0.873 2.183 -0.31 +0.45", "Sb18 2.183 0.873 -4.026 -0.31 +0.45", "Sb19 -4.043 0.982 -4.042 -0.31 +0.48", "Sb20 -0.981 4.043 -4.043 -0.31 +0.48", "Sb21 -4.043 4.043 -0.981 -0.31 +0.48"]}, "references": {"Be_Ga(-1)": "One Be lies on a 4-fold site of Ga, with 4 Sb at 2.48 to 2.49 Å."}, "primitive_cell_Å": ["3.0663 -3.0663 0.0000", "-3.0662 0.0000 -3.0659", "3.0663 3.0663 0.0000"], "supercell_matrix": [[3, 6, 3], [3, 0, 3], [3, 0, -3]], "nearest_image_Å": 18.4}, "run_times": ["r²SCAN relaxation in VASP, with core levels and a triplet's single point, 2 runs (215 to 216 atoms): 4,569 to 12,348 s each on 16 vCPUs (AMD EPYC).", "r²SCAN relaxation of the perfect cell in VASP, with core levels (216 atoms): 5,455 s on 16 vCPUs (Intel Xeon).", "r²SCAN single point in VASP, and its Bader charges in critic2, 3 runs (215 to 216 atoms): 3,990 to 4,642 s each on 16 vCPUs (AMD EPYC, Intel Xeon).", "r²SCAN single points without a core hole and with each, in VASP, from a semilocal warm-up, 5 runs (215 to 216 atoms): 3,869 to 11,469 s each on 16 vCPUs (AMD EPYC, Intel Xeon).", "HSE06 single point without a core hole, in VASP, from a semilocal warm-up, 5 runs (215 to 216 atoms): 12,891 to 17,369 s each on 16 vCPUs (AMD EPYC, Intel Xeon).", "HSE06 single point with a core hole, in VASP, from a semilocal warm-up, 6 runs (215 to 216 atoms): 15,067 to 19,507 s each on 16 vCPUs (AMD EPYC, Intel Xeon).", "PBEsol single points without a core hole and with each, in VASP, from a semilocal warm-up, 5 runs (215 to 216 atoms): 2,411 to 10,136 s each on 16 vCPUs (AMD EPYC, Intel Xeon).", "PBEsol single point without a core hole, in VASP, from a semilocal warm-up (216 atoms): 2,911 s on 16 vCPUs (AMD EPYC)."]}